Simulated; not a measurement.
{"formula": "BaMgZn", "space_group": "C2/m", "property": "relaxed structure and formation energy", "method": {"name": "r²SCAN", "program": "dft", "known_error": "On alloys and other crystals with few anions or none in our tests, it missed measured formation enthalpies by 0.05 eV per atom and volumes by 1.5% on average. Its competing phases and elements may have used one too. Put on one zero, their energies agreed within 0.13 meV per atom in nine of ten, but about one magnetic run in fifty ended in another state."}, "notes": ["The hull is built from a list of measured and predicted phases of these elements, in the same method. Most of those were relaxed by a learned potential and then loosely by DFT, which in a few left the potential's cell as it was.", "The states at the Fermi level are averaged over about 0.1 eV.", "The formation energy is relative to bcc Ba, hcp Mg and hcp Zn.", "Our list of phases has no other structure of this formula, so none was compared."], "structure": {"cell": {"a": 14.423, "b": 4.555, "c": 6.136, "beta": 107.23}, "sites": [["Ba", "4i", 0.1157, 0, 0.3251], ["Mg", "4i", 0.4038, 0, 0.2012], ["Zn", "4i", 0.2204, 0, 0.9028]], "relaxed_in": "r²SCAN", "before_relaxation": {"source": "a calculated one from the Alexandria database", "space_group": "C2/m", "cell": {"a": 14.717, "b": 4.477, "c": 6.211, "beta": 108.74}, "sites": [["Ba", "4i", 0.1167, 0, 0.3065], ["Mg", "4i", 0.4075, 0, 0.2274], ["Zn", "4i", 0.2224, 0, 0.887]]}}, "values": {"formation_energy_eV_per_atom": -0.132, "energy_above_hull_meV_per_atom": 30, "cohesive_energy_eV_per_atom": 1.87, "band_gap_eV": 0.0, "states_at_fermi_level_per_eV_per_atom": 0.84, "unenhanced_sommerfeld_coefficient_mJ_per_K2_per_mol_of_atoms": 1.98, "density_g_per_cm3": 3.92, "volume_Å3_per_atom": 32.09, "magnetic_order": "none", "dimensions_of_bonding": 3, "is_polar": false, "nearest_neighbours_Å": {"Zn–Zn": 2.6, "Mg–Zn": 2.74, "Ba–Zn": 3.36}, "neighbours": {"Ba": "4 Zn (1 at 3.36, 1 at 3.42 and 2 at 3.83 Å) and 6 Mg (2 at 3.71, 2 at 3.77 and 2 at 3.89 Å)", "Mg": "3 Zn (1 at 2.74 and 2 at 2.85 Å), 6 Ba (2 at 3.71, 2 at 3.77 and 2 at 3.89 Å) and 1 Mg at 3.89 Å", "Zn": "2 Zn at 2.60 Å, 3 Mg (1 at 2.74 and 2 at 2.85 Å) and 4 Ba (1 at 3.36, 1 at 3.42 and 2 at 3.83 Å)"}, "lowest_mixture_of_other_formulas": [{"formula": "BaMg2", "space_group": "P6_3/mmc", "share_of_atoms": 0.5, "formation_energy_eV_per_atom": -0.097, "structure_is_from": "the Materials Project"}, {"formula": "Ba2Zn3", "space_group": "Immm", "share_of_atoms": 0.357, "formation_energy_eV_per_atom": -0.215, "structure_is_from": "Alexandria"}, {"formula": "BaZn5", "space_group": "Cmcm", "share_of_atoms": 0.143, "formation_energy_eV_per_atom": -0.26, "structure_is_from": "the Materials Project"}], "energy_above_that_mixture_meV_per_atom": 30}, "notes_on_the_results": {"notes": ["DFT reaches this structure both by itself and after a learned potential has taken the relaxation's first steps. No distortion of lower symmetry was looked for, except any that an order of spins or orbitals brings, so the crystal may be unstable against one.", "The relaxed crystal is itself among the listed phases, one from Alexandria.", "No lower state came from starting with parallel spins."]}, "run_times": {"relaxation_and_ground_state": ["The learned potential PET-MAD, first guess at the structure, which DFT may not use (6 atoms): 13 s on 4 vCPUs (AMD EPYC).", "r²SCAN single point, 6 runs (6 atoms): from 10 s (200 k-points, light settings) to 22 s (200 k-points, spin-polarised, light settings) on 4 vCPUs (AMD EPYC), summing to 1.7 min.", "r²SCAN relaxation, 5 runs (6 atoms): from 13 s (200 k-points, 7 steps) to 19 s (450 k-points, 6 steps) on 16 vCPUs (AMD EPYC), summing to 76 s.", "r²SCAN single point with band energies (6 atoms, 243 k-points, bands at 372 k-points): 12 s on 16 vCPUs (AMD EPYC).", "Together these used 31 vCPU-minutes."]}}